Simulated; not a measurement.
{"formula": "CuIn2AsS2", "space_group": "I-4m2", "property": "dielectric response", "method": {"name": "r²SCAN perturbation theory, at 0 K", "program": "dft", "known_error": "In our tests against measurements, in r²SCAN, electronic permittivities were typically 5% off (81 crystals)."}, "notes": ["HSE06, or a U, can also open a gap in a crystal that is really a metal, and an insulator's response then doesn't apply to it.", "The remaining notes are on the crystal's structure and ground state.", "r²SCAN puts Cu's and Ag's filled d levels too high, so such a compound's gap is typically 0.6 to 1.1 eV too narrow, and can close."], "caution": "Some of these results are doubtful; see the notes after them.", "values": {"static_permittivity": null, "electronic_permittivity": null, "ionic_permittivity": null, "refractive_index": null, "principal_refractive_indices": null, "birefringence": null, "reflectance_below_the_gap": null, "electronic_polarisability_Å3_per_formula_unit": null, "static_permittivity_tensor": null, "electronic_permittivity_tensor": null, "born_charges_e": null, "infrared_active_frequencies_cm-1": null, "permittivity_that_each_adds": null, "other_optical_frequencies_cm-1": null, "highest_polar_longitudinal_frequency_cm-1": null}, "structure": {"cell": {"a": 4.098, "c": 16.815}, "sites": [["Cu", "2a", 0, 0, 0], ["In", "4e", 0, 0, 0.345], ["As", "2c", 0, 0.5, 0.25], ["S", "4f", 0, 0.5, 0.5676]], "relaxed_in": "r²SCAN", "starting_structure": "a calculated one, made by putting other elements into a structure from the Materials Project or the Crystallography Open Database and relaxing it with the learned potential PET-OMat"}, "ground_state": {"method": "r²SCAN", "program": "dft", "energy_above_hull_meV_per_atom": 34, "magnetic_order": "none"}, "notes_on_the_results": {"notes": ["No permittivity is given. In r²SCAN the crystal has no gap, so it screens a steady field completely.", "The crystal has no gap in r²SCAN, and a separate run found one of 0.64 eV in HSE06."]}}